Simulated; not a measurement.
{"formula": "Ba2Ir5B4", "space_group": "Fmmm", "property": "plasma frequency and Fermi velocity", "method": {"name": "r²SCAN", "program": "Our DFT code and BoltzTraP2 26.3.1", "known_error": "In our tests on 28 metals, its plasma frequencies missed the measured ones by 13% in the median and were mostly too high, most of all in the magnets Fe and FeSn, at 1.7 and 2.6 times the measured."}, "notes": ["BoltzTraP2 interpolated the bands from 240 irreducible k-points. The sums over the Fermi surface are at 300 K, without spin–orbit coupling. The plasma frequency is Drude's, unscreened. All electrons are taken to have one mean free path λ, which isn't calculated. Correlations that make electrons heavier are left out."], "structure": {"cell": {"a": 5.639, "b": 10.473, "c": 11.314}, "sites": [["Ba", "8i", 0, 0, 0.3555], ["Ir", "4a", 0, 0, 0], ["Ir", "8e", 0.25, 0.25, 0], ["Ir", "8f", 0.25, 0.25, 0.25], ["B", "16m", 0, 0.1669, 0.1268]], "relaxed_in": "r²SCAN", "starting_structure": "a calculated one, made by putting other elements into a structure from the Materials Project or the Crystallography Open Database and relaxing it with the learned potential PET-OMat"}, "values": {"plasma_frequency_eV": 3.15, "rms_fermi_velocity_1e5_m_per_s": 3.87, "resistivity_times_mean_free_path_1e-16_ohm_m2": 22.5, "lowest_plasma_frequency_eV": 2.89, "highest_plasma_frequency_eV": 3.44, "resistivity_times_mean_free_path_along_best_axis_1e-16_ohm_m2": 20.4, "resistivity_times_mean_free_path_along_worst_axis_1e-16_ohm_m2": 24.7}, "ground_state": {"method": "r²SCAN", "program": "our DFT code", "energy_above_hull_meV_per_atom": 11, "magnetic_order": "none"}, "repeats": [{"of": "a sum over the Fermi surface", "report": ["Fermi surface at 300 K, on the structure that our DFT code relaxed, by BoltzTraP2 on VASP's bands in r²SCAN without spin–orbit coupling.", "The plasma frequency is 3.43 eV along a, 3.09 along c and 2.89 along b, with a root mean square of 3.15. The root-mean-square velocity is 3.86 × 10⁵ m/s. On its own k-mesh and at 300 K, this sum has 0.39 states per eV and atom at the Fermi level.", "With one mean free path for all electrons, the resistivity times that path is 20.4 × 10⁻¹⁶ Ω m² along a, 22.9 along b and 24.7 along c, with a harmonic mean of 22.5.", "Each run chooses its own uniform k-mesh, which here has 1,372 points, so part of any difference from another run may be the mesh's."], "run_times": {"this_calculation": ["BoltzTraP2, band interpolation and Boltzmann transport, 2 runs (11 atoms, 4 bands): 4 s (240 irreducible k-points) and 5 s (95 irreducible k-points) on 4 vCPUs (Intel Xeon)."]}}], "notes_on_the_results": {"notes": ["The plasma frequency is 3.44 eV along a, 3.10 along c and 2.89 along b, with a root mean square of 3.15. On their own k-mesh, these sums have 0.38 states per eV and atom at the Fermi level.", "The resistivity times λ is 20.4 × 10⁻¹⁶ Ω m² along a, 22.9 along b and 24.7 along c, with a harmonic mean of 22.5."]}, "run_times": {"this_property": ["Our DFT code, r²SCAN single point with band energies, 3 runs (11 atoms, 256 k-points): from 10 s (bands at 95 k-points) to 15 s (bands at 320 k-points) on 16 vCPUs (AMD EPYC), summing to 37 s.", "BoltzTraP2, band interpolation and Boltzmann transport, 2 runs (11 atoms, 4 bands): 4 s (95 irreducible k-points) and 4 s (240 irreducible k-points) on 4 vCPUs (Intel Xeon).", "Together these used 10 vCPU-minutes."]}}